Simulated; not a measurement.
{"formula": "Eu2TcH6", "space_group": "Fm-3m", "property": "band gap", "method": {"name": "HSE06, without phonons or spin–orbit coupling", "program": "our DFT code", "known_error": "In our tests on three rock-salt chalcogenides of divalent europium, HSE06's gap was 1 to 1.5 eV narrower than the measured one, and we have no test on its other compounds."}, "notes": ["The least direct gap is taken within one spin.", "With divalent europium this gap depends on the code: VASP's is usually about 0.3 eV narrower than our DFT code's.", "HSE06's band edges were sought on its k-mesh, at points where the ground state's bands lie at or near their edges, and where its own levels pointed to a narrower gap. So a place that symmetry doesn't fix is usually taken from those bands, and is only rough.", "HSE06 with spin–orbit coupling isn't set up here for magnets.", "Coordinates of k are in the reciprocal axes of the conventional cell.", "The remaining notes are on the crystal's structure and ground state.", "r²SCAN can make the volume of a compound of divalent Eu 5% too small.", "r²SCAN can choose the wrong magnetic order in a metal."], "caution": "Some of these results are doubtful; see the notes after them.", "structure": {"cell": {"a": 7.401}, "sites": [["Eu", "8c", 0.25, 0.25, 0.25], ["Tc", "4a", 0, 0, 0], ["H", "24e", 0.2401, 0, 0]], "relaxed_in": "r²SCAN", "starting_structure": "a calculated one, made by putting other elements into a structure from the Materials Project or the Crystallography Open Database and relaxing it with the learned potential PET-OMat"}, "values": {"band_gap_eV": 0.85, "gap_type": "indirect, but nearly direct", "valence_top_at": "near k = (0.64, 0.64, 0.07)", "conduction_bottom_at": "near k = (1, 0.2, 0.2)", "least_direct_gap_eV": 0.87, "least_direct_gap_at": "near k = (0.71, 0.71, 0)", "band_gap_with_spin_orbit_eV": null}, "ground_state": {"method": "r²SCAN", "program": "our DFT code", "energy_above_hull_meV_per_atom": 0, "band_gap_eV": 0.0, "magnetic_order": "ferromagnetic"}, "notes_on_the_results": {"notes": ["At their nearest, the two edges' k-points lie 0.20 Å⁻¹ apart.", "Both edges belong to the majority spin.", "HSE06's state is the lower of two that were found with the d or f orbitals filled differently, by 33 meV per atom.", "HSE06 can hold up moments and open a false gap in a compound of a 4d or 5d metal that is really a metal, as many ruthenates and molybdates are.", "The structure was relaxed as a metal's, since r²SCAN leaves it no gap.", "The remaining notes are on the crystal's structure and ground state.", "r²SCAN puts europium's filled 4f states too high, which often closes a gap, and then makes its magnetic order unreliable. In that functional the crystal's electrons nearly fill whole bands, so the real one may well be a semiconductor."]}, "run_times": {"this_property": ["Our DFT code, HSE06 single point with band energies (9 atoms, 5×5×5 k-mesh, bands at 5 k-points, spin-polarised): 51 s on 16 vCPUs (Intel Xeon).", "Our DFT code, PBEsol+U single point (9 atoms, 3×3×3 k-mesh, spin-polarised): 5 s on 4 vCPUs (Intel Xeon).", "Our DFT code, PBEsol+U search for the lowest filling of the orbitals (9 atoms, 3×3×3 k-mesh, spin-polarised, light settings): 13 s on 4 vCPUs (Intel Xeon).", "Our DFT code, PBEsol+U single point, 3 runs (9 atoms, 3×3×3 k-mesh, spin-polarised): 3 to 7 s each on 4 vCPUs, summing to 16 s.", "Our DFT code, HSE06 single point with band energies, 3 runs (9 atoms, 5×5×5 k-mesh, spin-polarised): from 28 s (bands at 5 k-points) to 40 s (bands at 15 k-points) on 16 vCPUs (Intel Xeon), summing to 1.8 min.", "Together these used 45 vCPU-minutes."]}}